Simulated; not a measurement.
{"formula": "Zn2(TeO3)F2", "space_group": "Pnma", "property": "spin–orbit splittings at the band edges", "method": {"name": "r²SCAN with spin–orbit coupling", "program": "dft", "known_error": "In our tests on 11 semiconductors with no atom heavier than tellurium, r²SCAN's split-off energies were typically 5% under the measured ones (in Carrier and Wei, arXiv:cond-mat/0403409), while its gaps are usually too narrow, and its spin splittings have had only one test against measurement (Sakano et al., arXiv:1205.3005)."}, "notes": ["The bands, and so the gap, were made self-consistent with spin–orbit coupling, with no atom moved.", "The crystal has an inversion, which with time reversal keeps every level twofold, so no band's spins are split.", "Coordinates of k are in the reciprocal axes of the conventional cell.", "The remaining notes are on the crystal's structure and ground state.", "The gap in r²SCAN is typically 20 to 30% too narrow, by our tests."], "structure": {"cell": {"a": 7.452, "b": 10.166, "c": 5.246}, "sites": [["Zn", "8d", 0.0835, 0.0694, 0.2415], ["Te", "4c", 0.3003, 0.25, 0.6851], ["O", "4c", 0.1489, 0.25, 0.3896], ["O", "8d", 0.0413, 0.6166, 0.086], ["F", "8d", 0.162, 0.5421, 0.5701]], "relaxed_in": "r²SCAN", "starting_structure": "a guess, made by putting other elements into another crystal's structure, and relaxing or resizing it with learned potentials"}, "values": {"r²SCAN_gap_without_the_coupling_eV": 4.35, "r²SCAN_gap_with_the_coupling_eV": 4.31, "valence_top_at": "near k = (0, 0.42, 0.25)", "conduction_bottom_at": "near k = (0, 0.5, 0.46)", "valence_spin_splitting_meV": 0, "valence_spin_splitting_coefficient_α_eV_Å": 0, "conduction_spin_splitting_meV": 0, "conduction_spin_splitting_coefficient_α_eV_Å": 0}, "ground_state": {"method": "r²SCAN", "program": "dft", "energy_above_hull_meV_per_atom": 0, "magnetic_order": "none"}, "notes_on_the_results": {"notes": ["Without the coupling, neither edge is a threefold level that lies clear of the other bands, so no split-off energy is given."]}, "run_times": {"this_property": ["r²SCAN+SOC single point with band energies (32 atoms, 45 k-points, with a search for the band edges over many further k-points): 29 s on 16 vCPUs (AMD EPYC)."]}}